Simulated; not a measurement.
{"formula": "MgNi6Ga5", "space_group": "Cmmm", "property": "pair of antisites", "of": {"defect": "Ga and Mg on each other's sites", "charge": 0}, "method": {"name": "r²SCAN supercell, relaxed in a fixed cell", "program": "dft", "known_error": "It wasn't checked against measurement; in our tests larger cells changed it by up to 0.52 eV, and may change it by more where the two atoms aren't neighbours or leave their sites."}, "notes": ["Two nearby atoms of unlike elements, from among Ga, Mg and Ni, were exchanged in a supercell of 72 atoms that repeats every 10.4 Å, and all atoms were relaxed in the fixed cell.", "An element's sites are numbered in the order in which the structure lists them."], "values": {"energy_to_exchange_two_nearby_atoms_eV": -0.01}, "structure": {"cell": {"a": 4.099, "b": 12.348, "c": 5.761}, "sites": [["Mg", "2a", 0, 0, 0], ["Ni", "4l", 0, 0.5, 0.2659], ["Ni", "8n", 0, 0.1748, 0.253], ["Ga", "2d", 0, 0, 0.5], ["Ga", "4i", 0, 0.3393, 0], ["Ga", "4j", 0, 0.3356, 0.5]], "relaxed_in": "r²SCAN", "starting_structure": "a calculated one from the Alexandria database"}, "ground_state": {"method": "r²SCAN", "program": "dft", "energy_above_hull_meV_per_atom": 26, "magnetic_order": "none"}, "notes_on_the_results": {"notes": ["The cheapest pair is Ga3–Mg (4.08 Å), whose exchange takes −0.01 eV. Since that is below zero, the crystal is lower with some atoms exchanged than in this order.", "The mean distance to the atoms that were nearest to each site goes from 2.47 to 2.58 Å with Mg on Ga3's site (8 Ni) and from 2.67 to 2.62 Å with Ga on Mg's site (8 Ni and 4 Ga, which end at 2.42 to 2.95 Å). Those atoms are each site's nearest before the swap, and needn't be so afterwards.", "A learned potential (PET-OMat) gave DFT its first guesses, and found no other low minimum by pushing the atoms around this pair, leaving aside any in which it goes back. Also relaxed: Ga2–Mg (2.85 Å), 0.07 eV higher; Ga1–Mg (2.88 Å), 0.09 eV higher. Further pairs were relaxed only with that potential, which puts Mg–Ni2 (2.61 Å), Ga3–Ni2 (2.44 Å), Ga3–Ni2 (2.50 Å) and 7 more higher, though it can misrank them."]}, "run_times": {"this_property": ["The learned potential PET-OMat, relaxations of a supercell with an antisite pair (72 atoms, 13 defect positions): 25 s on 16 vCPUs (Intel Xeon).", "r²SCAN relaxation in a fixed cell, 4 runs (72 atoms, 3×3×3 k-mesh, 4 steps): 53 s to 3.1 min each on 16 vCPUs, summing to 7.1 min.", "r²SCAN single point, 10 runs: from 19 s (12 atoms, 1,152 k-points) to 8.2 min (72 atoms, 192 k-points) on 16 vCPUs, summing to 30 min.", "r²SCAN single point (12 atoms, 162 k-points): 9 s on 4 vCPUs (AMD EPYC).", "Together these used 10 vCPU-hours.", "Its runs, timed or not, include those on the perfect crystal."]}}